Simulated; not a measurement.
{"formula": "ScZrPd3", "space_group": "C2/m", "property": "plasma frequency and Fermi velocity", "method": {"name": "r²SCAN", "program": "The DFT code and BoltzTraP2 26.3.1", "known_error": "In our tests on 28 metals, its plasma frequencies missed the measured ones by 13% in the median and were mostly too high, most of all in the magnets Fe and FeSn, at 1.7 and 2.6 times the measured."}, "notes": ["BoltzTraP2 interpolated the bands from 7046 irreducible k-points. The sums over the Fermi surface are at 300 K, without spin–orbit coupling. The plasma frequency is Drude's, unscreened. All electrons are taken to have one mean free path λ, which isn't calculated. Correlations that make electrons heavier are left out."], "values": {"plasma_frequency_eV": 3.28, "rms_fermi_velocity_1e5_m_per_s": 3.79, "resistivity_times_mean_free_path_1e-16_ohm_m2": 19.6, "lowest_plasma_frequency_eV": 2.92, "highest_plasma_frequency_eV": 3.75, "resistivity_times_mean_free_path_along_best_axis_1e-16_ohm_m2": 17.0, "resistivity_times_mean_free_path_along_worst_axis_1e-16_ohm_m2": 24.3}, "structure": {"cell": {"a": 9.612, "b": 3.933, "c": 9.188, "beta": 92.9}, "sites": [["Sc", "4i", 0.1431, 0, 0.0753], ["Zr", "4i", 0.3546, 0, 0.4205], ["Pd", "4i", 0.054, 0, 0.3585], ["Pd", "4i", 0.2529, 0, 0.7525], ["Pd", "4i", 0.4412, 0, 0.1389]], "relaxed_in": "r²SCAN", "starting_structure": "a calculated one from the Alexandria database"}, "ground_state": {"method": "r²SCAN", "program": "dft", "energy_above_hull_meV_per_atom": 76, "magnetic_order": "none"}, "notes_on_the_results": {"notes": ["The plasma frequency is 3.75 eV at 15° from [101], 3.10 along b and 2.92 at 17° from [10−1], with a root mean square of 3.28. On their own k-mesh, these sums have 0.50 states per eV and atom at the Fermi level.", "The resistivity times λ is 17.0 × 10⁻¹⁶ Ω m² at 16° from the normal to the bc plane, 18.9 along b and 24.3 at 16° from c, with a harmonic mean of 19.6."]}, "run_times": {"this_property": ["r²SCAN single point with band energies, 17 runs (10 atoms, 240 k-points): from 17 s (bands at 124 k-points) to 67 s (bands at 1,006 k-points) on 16 vCPUs (Intel Xeon), summing to 9.8 min.", "BoltzTraP2, band interpolation and Boltzmann transport, 4 runs (10 atoms, 6 bands): from 3 s (124 irreducible k-points) to 24 s (2,438 irreducible k-points) on 4 vCPUs (AMD EPYC), summing to 37 s.", "BoltzTraP2, band interpolation and Boltzmann transport (10 atoms, 6 bands, 7,046 irreducible k-points): 2.5 min on 32 vCPUs (AMD EPYC).", "Together these used 4.0 vCPU-hours."]}}